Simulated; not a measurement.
{"formula": "C3H2F3N3S", "space_group": "P2_1/c", "property": "band gap", "method": {"name": "HSE06, without phonons or spin–orbit coupling, but for the values that name the coupling", "program": "dft", "known_error": "In our tests on crystals of molecules or rare-gas atoms, HSE06's gap was 2 to 4.6 eV narrower than our G₀W₀'s and 3.8 narrower than one measured band gap, though 0.3 above one edge of absorption."}, "notes": ["HSE06's band edges were sought on its k-mesh, at points where the ground state's bands lie at or near their edges, and where its own levels pointed to a narrower gap. So a place that symmetry doesn't fix is usually taken from those bands, and is only rough.", "Coordinates of k are in the reciprocal axes of the conventional cell."], "values": {"band_gap_eV": 4.25, "gap_type": "indirect, but nearly direct", "valence_top_at": "near k = (0, 0.3, 0)", "conduction_bottom_at": "zone-boundary point k = (0.5, 0, 0)", "least_direct_gap_eV": 4.28, "least_direct_gap_at": "near k = (0.24, 0.24, −0.12)", "band_gap_with_spin_orbit_eV": 4.25}, "structure": {"cell": {"a": 8.686, "b": 6.993, "c": 10.678, "beta": 117.59}, "sites": [["C", "4e", 0.1393, 0.2082, 0.4549], ["C", "4e", 0.2579, 0.007, 0.087], ["C", "4e", 0.3536, 0.6704, 0.6585], ["H", "4e", 0.0175, 0.545, 0.8844], ["H", "4e", 0.117, 0.0549, 0.2854], ["N", "4e", 0.0859, 0.0621, 0.3665], ["N", "4e", 0.101, 0.2325, 0.5611], ["N", "4e", 0.1703, 0.1063, 0.1346], ["S", "4e", 0.2665, 0.1056, 0.9419], ["F", "4e", 0.2787, 0.7413, 0.2274], ["F", "4e", 0.362, 0.7069, 0.0653], ["F", "4e", 0.4809, 0.1312, 0.7454]], "relaxed_in": "r²SCAN+rVV10", "starting_structure": "a measured one from the Crystallography Open Database"}, "ground_state": {"method": "r²SCAN+rVV10", "program": "dft", "energy_above_hull_meV_per_atom": 232, "band_gap_eV": 3.37, "magnetic_order": "none"}, "notes_on_the_results": {"notes": ["Spin–orbit coupling doesn't change the gap in r²SCAN on this structure, and so is taken not to change HSE06's.", "The remaining notes are on the crystal's structure and ground state.", "Its volume ends 6% smaller than in the measured structure from which it began. The calculation leaves out thermal and zero-point expansion."]}, "run_times": {"this_property": ["HSE06 single point with band energies (48 atoms, 12 k-points, bands at 9 k-points): 35 s on 16 vCPUs (Intel Xeon).", "r²SCAN single point, 2 runs (48 atoms): 10 s (24 k-points) and 50 s (72 k-points) on 16 vCPUs (Intel Xeon).", "r²SCAN single point with band energies, 3 runs (48 atoms, 24 k-points): from 13 s (bands at 61 k-points) to 64 s (bands at 68 k-points) on 16 vCPUs, summing to 1.9 min.", "r²SCAN+SOC single point with band energies (48 atoms, 24 k-points, with a search for the band edges over many further k-points): 45 s on 16 vCPUs (Intel Xeon).", "Together these used 67 vCPU-minutes.", "Of these, the runs added for a study of the band edges with spin–orbit coupling (methods run: r²SCAN, r²SCAN+SOC) used 58 vCPU-minutes.", "A calculation may also rest on runs that weren't added for it."]}}